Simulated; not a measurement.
{"title": "A matched pair for the selective deposition of Ru: Ru(EtCp)₂, with SiMe(NMe₂)₃ as the inhibitor, on TiN(100) and on SiOCH", "precursor": "Ru(EtCp)₂ [bis(ethylcyclopentadienyl)ruthenium]", "inhibitor": "SiMe(NMe₂)₃ [tris(dimethylamino)(methyl)silane]", "series": ["Selective deposition: Ru(EtCp)₂ [bis(ethylcyclopentadienyl)ruthenium], after each inhibitor, on two surfaces. The first is bare TiN(100), and the second is methylated amorphous SiO₂ (a model of SiOCH), with 2.8 Si–CH₃ and 1.4 OH per nm²"], "method": "Plane-wave PAW DFT, on periodic slabs. Learned potentials quenched any glass and proposed the poses and paths, and r²SCAN+rVV10 refined the lowest, so it gives the structures, bond lengths and charges. The other functionals' energies are single points on those structures, with hybrids only where the slab has a gap. A lower pose or path may exist, and only a few sorts of first reaction were searched. On a layer those were up to three sorts at what is left of the surface, and one attack on the inhibitor.", "known_errors": "Such calculations failed our test of whether they predict a measured selectivity. A kinetic rule, which we fixed beforehand, turned their energies into a call of growth on one surface, on the other, or with no selectivity. It was right for 22 of 50 published cases (44%), where always saying “no selectivity” is right for 25. Of the 25 selective cases it got 6 and had 3 backwards, and it called 9 of the other 25 selective. Where all the functionals agreed it was right for 19 of 38. On 24 further cases it got 11, as does that same guess. This tests the slabs, the energies and that rule together, and says nothing of any one energy's accuracy. The simpler comparisons of rates that are given here weren't tested themselves, and neither they nor the methods' agreement should be read as a forecast of whether or where a film grows. Each surface is one small, ideal patch, which is taken to stay as it is. A rate is that of the most reactive site that was found, however scarce, so a face with few such sites can seem as reactive as one with many. Steps, grain boundaries, dirt, later reactions, the precursor's decomposition in the gas and the growth of nuclei are left out, so a ratio of first steps' rates isn't a film's selectivity. This method's transition states missed our check against measurements: r²SCAN+rVV10 put 18 of 19, mostly of small molecules on silicon and metals, lower against the gas than experiments do, and was off by 0.38 eV on average (76% of their mean size, or 3.7 decades in a rate at 250 °C), and rev-vdW-DF2 by 0.30 eV (59%). A second check judged r²SCAN+rVV10's mean errors by pass marks that we fixed beforehand. Its measurements are mostly of small molecules, and its desorptions mostly of weakly bound ones, near 200 K. The 55 free-energy barriers to desorption from metals were 22% off, mostly too high, which passes, but is no better than guessing one value for all (rev-vdW-DF2 was 30% off, mostly too low, and misses). Without Au and Ag r²SCAN+rVV10's error is 32%, which would miss. The 31 on bare oxides and graphite were 18% off, which passes (rev-vdW-DF2 was 29% off, and misses). The 20 prefactors of desorption were 1.5 decades off, mostly too high, which only just passes, but is no better than guessing one value for all. The 16 free-energy barriers to a first reaction on metals were 26% off, mostly too low, which misses (rev-vdW-DF2 was 26% off, mostly too low, and misses). The 14 free-energy barriers to a layer's decomposition on metals were 51% off, mostly too high, which misses, and is no better than guessing one value for all (rev-vdW-DF2 was 50% off, and misses). The worst was four times too high, in a perfect layer that left its fragments no free site, and 3 more layers gave no value. The 10 chances that a precursor reacts at a collision were 4.2 decades off, too high in 8, which misses, and is no better than guessing one value for all (rev-vdW-DF2 was 4.0 decades off, too high in 8, and misses). About half of those references are our estimates from the dose that saturates a face, whereas the calculation is for its best site. The 12 chances that H₂ or CH₄ reacts at a collision with a metal were 1.6 decades off, too high in 12, which passes (rev-vdW-DF2 was 1.0 decades off, too high in 10, and passes). The 43 full layers' densities were 27% off, which misses. On metals the outcome was right for 42 of 43 molecules that react on heating, and 18 of 27 that leave whole, which misses. Another 5 of its slowest cases hadn't ended. No rate was checked for a precursor of Mo, Ru or Hf, on a native oxide, or for any precursor on a layer. The SiOCH slab may not be in its lowest form. ", "definitions": "Energies are electronic ones, in eV, with no zero-point term. A binding energy, a top and a reaction energy count from the surface and the molecule apart, and are negative where they lie lower. A reaction's top is its highest saddle, or what stands in for one, and its products may lie higher still. Its barrier is that top above the whole molecule's bound state, as it's given. No barrier was searched between that state and the gas or a path's start, so the desorption barrier is taken as the binding's size. A reaction's values are those of the site where its path was followed, and its product may lie lower at another. A table of the fastest reaction's rates takes each method's own fastest at each temperature. But on a layer each reaction's way in from the gas was followed too, and gives the top where it's the harder step. A layer's loss counts from the intact layer, with any co-reactant apart. It's that of one of the better-held molecules, so a weaker one may go sooner, and the last ones later. A method that has no value for it is given r²SCAN+rVV10's in the fates. Those and the uptakes are a freshly dosed layer's, before any co-reactant. A star marks what is bound to the surface, and ·H a molecule or ligand that has taken up a hydrogen.", "rates": {"about": "Rates are by transition-state theory, from each named method's energies on r²SCAN+rVV10's structures, with a value for each temperature. The spread is the range of the methods' logarithms. rev-vdW-DF2 and optB88-vdW are close kin, so their agreement shows little. Gases are ideal, with their translation, rigid rotation, symmetry number and spin. Calculated vibrations are r²SCAN+rVV10's harmonic ones, of the whole molecule and of the surface's light atoms that it engages. A small imaginary one counts as real, and any under 50 cm⁻¹ is raised to that. Estimated vibrations come from a rule of ours, which turns a gas's rigid motions into soft vibrations and is fitted to calculated ones, so their prefactors are only typical ones. On 919 calculated states, most of them outside that fit, it misses the free energy's thermal part by 12% on average (about 13-fold in a rate at 280 °C), and by far more with bulky ligands, so it's shifted to match a like calculated state where there is one. For a bulky precursor that is bonded or reacting on an insulator's layer, that shift instead comes from fits of ours to how tightly its structure is held, made on about 4,000 calculated states. With each face left out in turn, they miss those states' thermal part by 5% on average (about threefold in a rate at 250 °C). They're less sure in the most crowded states, and at a top that is no saddle. Every site is taken to cover 0.2 nm², to match the calculated one, to ignore its neighbours and to trap each molecule that strikes it while it's empty. Desorption follows from that by detailed balance. “At once” marks a constant over kT/h, about 10¹³ s⁻¹, where this theory fails and no spread is given. A reaction's rate is how fast an unreacted site is converted for good, if that were its only reaction. A product can fall back until its by-product leaves, or until a further step uses it up, which is assumed to take a second. Only the time that a site spends unreacted is counted, so a rate can exceed that step's. A layer's group that leaves as a molecule counts as lost only once it's in the gas. An H atom that splits off an arriving molecule on a metal is assumed not to return. The rate includes the wait for a molecule, so it can't exceed the collisions, and methods that all reach that limit may still differ on the barrier. Tunnelling, other conformers and a weakly bound molecule's free gliding are left out, so the spread isn't the whole error. These are single steps on an ideal face, and not rates of growth.", "celsius": [150, 250, 350], "pressures_Pa": {"precursor": 10, "inhibitor": 100}}, "surfaces": {"TiN(100)": {"is": "bare TiN(100)", "work_function_eV": {"r²SCAN+rVV10": 2.79}}, "SiOCH": {"is": "methylated amorphous SiO₂ (a model of SiOCH), with 2.8 Si–CH₃ and 1.4 OH per nm²", "note": "This is one patch of 1.5 nm² of one glass, whose sites differ from each other and from other patches'. It has strained small rings, and hollows about 5 Å deep. Its methyls are all on top, where a real low-k film also has them inside, and often pores.", "slab's_band_edges_from_the_vacuum_eV": {"r²SCAN+rVV10": {"highest_filled": -7.73, "lowest_empty": -1.43}, "HSE06-D3(BJ)": {"highest_filled": -8.57, "lowest_empty": -1.24}}}}, "precursor_on_the_clean_surfaces": {"TiN(100)": {"cell": "1.16 nm², 104 atoms before the gas, 3×3 k-points and 510 eV", "doubts": ["Some of these results are doubtful; see the notes after them."], "whole_molecule": {"held_by": "no bond or hydrogen bond, going by distances", "shortest_distances_Å": {"its C to the face's Ti": 2.78}, "bader_charge_of_the_bound_molecule_e": -0.08, "binding_energy_eV": {"r²SCAN+rVV10": -1.09, "rev-vdW-DF2": -0.86, "optB88-vdW": -1.1, "spread": "0.24 eV (22%)"}, "vibrations": "calculated", "desorption": {"log10_prefactor_per_second_at_250_C": 17.9, "log10_rate_constant_per_second": {"r²SCAN+rVV10": [5.9, 8.2, 9.8], "rev-vdW-DF2": [8.6, 10.4, 11.6], "optB88-vdW": [5.8, 8.2, 9.7], "spread": [2.8, 2.2, 1.9]}}}, "fastest_reaction_by_r²SCAN+rVV10_at_250_C": {"equation": "Ru(EtCp)₂ → C₁₄H₁₇Ru* + H*, by C–H scission, on the face's metal atoms", "doubts": ["Some of these results are doubtful; see the notes after them."], "sort": "scission of one of its C–H bonds on the face's metal atoms", "lengths_at_its_top_Å": {"C–H, parting": 2.07}, "bader_charge_of_the_gas's_atoms_at_its_end_e": -1.14, "barrier_eV": {"r²SCAN+rVV10": 1.41, "rev-vdW-DF2": 1.35, "optB88-vdW": 1.31, "spread": "0.10 eV (7%)"}, "top_eV": {"r²SCAN+rVV10": 0.33, "rev-vdW-DF2": 0.49, "optB88-vdW": 0.21, "spread": "0.28 eV (85%)"}, "reaction_energy_eV": {"r²SCAN+rVV10": -0.68, "rev-vdW-DF2": -0.2, "optB88-vdW": -0.58, "spread": "0.48 eV (71%)"}, "vibrations": "calculated", "log10_prefactor_per_second_at_250_C": 13.2, "notes_on_the_results": {"doubts": ["By r²SCAN+rVV10 at 250 °C its H could return within a second, so its rate holds only if that H is carried off.", "On its path the molecule comes near its periodic image, so the values include that contact.", "Its reaction energy is that of a lower form of the product, to which no way was calculated."]}}, "log10_rate_of_the_fastest_reaction_per_site_per_second": {"r²SCAN+rVV10": [-3.4, -2.9, -2.6], "rev-vdW-DF2": [-5.3, -4.5, -3.9], "optB88-vdW": [-2.0, -1.8, -1.6], "spread": [3.3, 2.7, 2.3]}, "other_reactions": [{"equation": "Ru(EtCp)₂ → C₁₄H₁₇Ru* + H*, by C–H scission, with the H going to the face's N", "doubts": ["Some of these results are doubtful; see the notes after them."], "r²SCAN+rVV10": {"reaction_energy_eV": -0.38}, "notes_on_the_results": {"doubts": ["At 250 °C its product mostly falls back.", "On its path the molecule comes near its periodic image, so the values include that contact."]}}, {"equation": "Ru(EtCp)₂ → Ru(EtCp)* + EtCp*", "r²SCAN+rVV10": {"top_eV": 1.11, "reaction_energy_eV": -1.98}}], "notes_on_the_results": {"doubts": ["The program warned of the electronic state or energy of the bound molecule (density in vacuum)."]}}, "SiOCH": {"cell": "1.45 nm², 109 atoms before the gas, 1×1 k-points and 540 eV", "whole_molecule": {"held_by": "no bond or hydrogen bond, going by distances", "shortest_distances_Å": {"its C to the face's H": 2.1}, "bader_charge_of_the_bound_molecule_e": 0.03, "binding_energy_eV": {"r²SCAN+rVV10": -0.84, "rev-vdW-DF2": -0.77, "optB88-vdW": -1.1, "HSE06-D3(BJ)": -0.97, "ωB97M-V": -0.9, "spread": "0.33 eV (39%)"}, "vibrations": "calculated", "desorption": {"log10_prefactor_per_second_at_250_C": 17.3, "log10_rate_constant_per_second": {"r²SCAN+rVV10": [8.6, 10.3, 11.4], "rev-vdW-DF2": [9.3, 10.9, 11.9], "optB88-vdW": [5.5, 7.8, 9.3], "HSE06-D3(BJ)": [7.0, 9.0, 10.3], "ωB97M-V": [7.8, 9.6, 10.8], "spread": [3.8, 3.1, 2.6]}}}, "fastest_reaction_by_r²SCAN+rVV10_at_250_C": {"equation": "O–H* + Ru(EtCp)₂ → O–Ru(EtCp)* + EtCpH", "doubts": ["Some of these results are doubtful; see the notes after them."], "sort": "exchange of its EtCp with the face's O–H", "lengths_at_its_top_Å": {"O–H, parting": 1.24, "H–C, forming": 1.35, "Ru–O, forming": 2.17}, "barrier_eV": {"r²SCAN+rVV10": 2.02, "rev-vdW-DF2": 1.98, "optB88-vdW": 1.91, "HSE06-D3(BJ)": 2.21, "ωB97M-V": 2.35, "spread": "0.44 eV (22%)"}, "top_eV": {"r²SCAN+rVV10": 1.18, "rev-vdW-DF2": 1.2, "optB88-vdW": 0.81, "HSE06-D3(BJ)": 1.24, "ωB97M-V": 1.44, "spread": "0.63 eV (53%)"}, "reaction_energy_with_the_by_product_in_the_gas_eV": {"r²SCAN+rVV10": 1.98, "rev-vdW-DF2": 1.89, "optB88-vdW": 1.57, "HSE06-D3(BJ)": 1.96, "ωB97M-V": 2.02, "spread": "0.45 eV (23%)"}, "desorption_barrier_of_the_by_product_eV": {"r²SCAN+rVV10": 1.73, "rev-vdW-DF2": 1.62, "optB88-vdW": 1.71, "HSE06-D3(BJ)": 1.57, "ωB97M-V": 1.57, "spread": "0.16 eV (9%)"}, "vibrations": "calculated", "log10_prefactor_per_second_at_250_C": 12.2, "notes_on_the_results": {"doubts": ["A stretch of its way has no located saddle, and a higher one may lie there."]}}, "log10_rate_of_the_fastest_reaction_per_site_per_second": {"r²SCAN+rVV10": [-18.6, -14.5, -11.5], "rev-vdW-DF2": [-17.8, -13.6, -10.9], "optB88-vdW": [-13.9, -10.6, -8.3], "HSE06-D3(BJ)": [-18.7, -14.3, -11.4], "ωB97M-V": [-19.5, -15.1, -12.5], "spread": [5.6, 4.5, 4.2]}}}, "inhibitor_on_the_clean_surfaces": {"TiN(100)": {"cell": "1.16 nm², 104 atoms before the gas, 3×3 k-points and 510 eV", "whole_molecule": {"held_by": "2 bonds between its N and the face's Ti", "shortest_distances_Å": {"its N to the face's Ti": 2.57}, "its_most_stretched_bond": "Si–N, by 4%", "bader_charge_of_the_bound_molecule_e": -0.09, "binding_energy_eV": {"r²SCAN+rVV10": -1.31, "rev-vdW-DF2": -1.0, "optB88-vdW": -1.25, "spread": "0.31 eV (24%)"}, "vibrations": "calculated", "desorption": {"log10_prefactor_per_second_at_250_C": 21.2, "log10_rate_constant_per_second": {"r²SCAN+rVV10": [7.0, 9.8, 11.6], "rev-vdW-DF2": [10.8, 12.8, "at once"], "optB88-vdW": [7.8, 10.4, 12.1], "spread": [3.8, 3.0, null]}}}, "fastest_reaction_by_r²SCAN+rVV10_at_250_C": {"equation": "SiMe(NMe₂)₃ → SiMe(NMe₂)₂* + NMe₂*", "doubts": ["Some of these results are doubtful; see the notes after them."], "sort": "scission of its Si–NMe₂ bond", "lengths_at_its_top_Å": {"Si–N, parting": 1.89}, "bader_charge_of_the_gas's_atoms_at_its_end_e": 0.13, "barrier_eV": {"r²SCAN+rVV10": 0.61, "rev-vdW-DF2": 0.56, "optB88-vdW": 0.59, "spread": "0.05 eV (8%)"}, "top_eV": {"r²SCAN+rVV10": -0.7, "rev-vdW-DF2": -0.44, "optB88-vdW": -0.66, "spread": "0.26 eV (37%)"}, "reaction_energy_eV": {"r²SCAN+rVV10": -1.24, "rev-vdW-DF2": -0.88, "optB88-vdW": -1.16, "spread": "0.36 eV (29%)"}, "vibrations": "calculated", "log10_prefactor_per_second_at_250_C": 11.9, "notes_on_the_results": {"doubts": ["By r²SCAN+rVV10 at 250 °C its product mostly falls back, so its rate rests on the assumed further step, and would be higher if that is quicker."]}}, "log10_rate_of_the_fastest_reaction_per_site_per_second": {"r²SCAN+rVV10": [-3.2, -6.0, -5.8], "rev-vdW-DF2": [-7.5, -9.2, -8.3], "optB88-vdW": [-4.2, -6.8, -6.4], "spread": [4.3, 3.2, 2.5]}, "other_reactions": [{"equation": "SiMe(NMe₂)₃ → C₇H₂₀N₃Si* + H*, by C–H scission, with the H going to the face's N", "r²SCAN+rVV10": {"reaction_energy_eV": -0.41}, "notes_on_the_results": {"doubts": ["At 250 °C its product mostly falls back."]}}, {"equation": "SiMe(NMe₂)₃ → C₇H₂₀N₃Si* + H*, by C–H scission, on the face's metal atoms", "r²SCAN+rVV10": {"top_eV": 0.36, "reaction_energy_eV": -0.93}}]}, "SiOCH": {"cell": "1.45 nm², 109 atoms before the gas, 1×1 k-points and 540 eV", "whole_molecule": {"held_by": "1 hydrogen bond between its N and the face's H", "shortest_distances_Å": {"its N to the face's H": 1.67}, "bader_charge_of_the_bound_molecule_e": 0.08, "binding_energy_eV": {"r²SCAN+rVV10": -0.9, "rev-vdW-DF2": -0.83, "optB88-vdW": -1.08, "HSE06-D3(BJ)": -0.95, "ωB97M-V": -0.9, "spread": "0.25 eV (28%)"}, "vibrations": "calculated", "desorption": {"log10_prefactor_per_second_at_250_C": 18.5, "log10_rate_constant_per_second": {"r²SCAN+rVV10": [8.9, 10.8, 12.0], "rev-vdW-DF2": [9.7, 11.4, 12.5], "optB88-vdW": [6.8, 9.0, 10.5], "HSE06-D3(BJ)": [8.4, 10.3, 11.6], "ωB97M-V": [9.0, 10.8, 12.0], "spread": [2.9, 2.4, 2.0]}}}, "fastest_reaction_by_r²SCAN+rVV10_at_250_C": {"equation": "O–H* + SiMe(NMe₂)₃ → O–SiMe(NMe₂)₂* + HNMe₂", "sort": "exchange of its NMe₂ with the face's O–H", "lengths_at_its_top_Å": {"O–H, parting": 1.74, "H–N, forming": 1.04, "Si–O, forming": 2.39}, "barrier_eV": {"r²SCAN+rVV10": 0.6, "rev-vdW-DF2": 0.57, "optB88-vdW": 0.53, "HSE06-D3(BJ)": 0.65, "ωB97M-V": 0.54, "spread": "0.12 eV (20%)"}, "top_eV": {"r²SCAN+rVV10": -0.3, "rev-vdW-DF2": -0.27, "optB88-vdW": -0.55, "HSE06-D3(BJ)": -0.3, "ωB97M-V": -0.36, "spread": "0.28 eV (93%)"}, "reaction_energy_with_the_by_product_in_the_gas_eV": {"r²SCAN+rVV10": -1.15, "rev-vdW-DF2": -1.06, "optB88-vdW": -1.28, "HSE06-D3(BJ)": -1.25, "ωB97M-V": -1.2, "spread": "0.22 eV (19%)"}, "desorption_barrier_of_the_by_product_eV": {"r²SCAN+rVV10": 0.38, "rev-vdW-DF2": 0.34, "optB88-vdW": 0.48, "HSE06-D3(BJ)": 0.38, "ωB97M-V": 0.41, "spread": "0.14 eV (37%)"}, "vibrations": "calculated", "log10_prefactor_per_second_at_250_C": 10.6}, "log10_rate_of_the_fastest_reaction_per_site_per_second": {"r²SCAN+rVV10": [-1.0, -1.4, -1.6], "rev-vdW-DF2": [-1.4, -1.7, -1.9], "optB88-vdW": [1.9, 1.0, 0.4], "HSE06-D3(BJ)": [-1.1, -1.4, -1.6], "ωB97M-V": [-0.3, -0.8, -1.1], "spread": [3.3, 2.7, 2.3]}}}, "inhibitor_layers": {"TiN(100)": {"form": "a layer of SiC₇H₂₀N₃ from SiMe(NMe₂)₃, held by C–Ti and N–Ti bonds (SiMe(NMe₂)₃ → SiC₇H₂₀N₃* + ½ H₂)", "doubts": ["Some of these results are doubtful; see the notes after them."], "molecules_in_the_cell": 2, "molecules_per_nm2": 1.1, "height_Å": 5.5, "bonds_to_the_face": {"C–Ti": {"for_each_molecule": 1.0, "mean_Å": 2.22}, "N–Ti": {"for_each_molecule": 2.0, "mean_Å": 2.45}}, "share_of_the_face_hidden_from_above": 0.67, "widest_opening_from_above_Å": 4.4, "widest_opening_with_one_missing_Å": 9.6, "energy_of_adding_the_first_eV": {"r²SCAN+rVV10": -0.92, "rev-vdW-DF2": -0.54, "optB88-vdW": -0.82, "spread": "0.38 eV (41%)"}, "notes_on_the_results": {"doubts": ["By r²SCAN+rVV10 this form wouldn't be taken up in 100 s at 100 Pa and then stay for a second, between 100 and 300 °C, so the layer may not form.", "The program warned of the cell with 1 molecule (density in vacuum).", "The program warned of the cell with 2 molecules (density in vacuum).", "The program warned of the cell with 3 molecules (density in vacuum)."]}}, "SiOCH": {"form": "a layer of SiC₅H₁₅N₂ from SiMe(NMe₂)₃, held by Si–O bonds, in place of some of the face's H (SiMe(NMe₂)₃ + H* → SiC₅H₁₅N₂* + C₂H₇N)", "doubts": ["Some of these results are doubtful; see the notes after them."], "molecules_in_the_cell": 1, "molecules_per_nm2": 0.7, "height_Å": 3.9, "bonds_to_the_face": {"Si–O": {"for_each_molecule": 1.0, "mean_Å": 1.64}}, "share_of_the_face_hidden_from_above": 0.31, "widest_opening_from_above_Å": 8.7, "face's_protons_left_in_the_cell": {"O–H": 1}, "energy_of_adding_the_first_eV": {"r²SCAN+rVV10": -1.19, "rev-vdW-DF2": -1.1, "optB88-vdW": -1.34, "HSE06-D3(BJ)": -1.29, "ωB97M-V": -1.24, "spread": "0.24 eV (20%)"}, "notes_on_the_results": {"doubts": ["The layer that we call full hides 31% of the face, not counting the face's own groups, and has an opening 8.7 Å wide. One more molecule can be added, and only our criterion on its energy stops the layer there."]}}}, "precursor_on_a_full_layer": {"TiN(100)": "It wasn't calculated, since this layer isn't shown to stay at any of these temperatures, by any of the methods.", "SiOCH": {"cell": "1.45 nm², with 131 atoms in the slab and its layer, 1×1 k-points and a cutoff of 540 eV", "whole_molecule": {"held_by": "no bond or hydrogen bond, going by distances", "shortest_distances_Å": {"its Ru to the face's H": 3.21}, "height_of_its_Ru_above_the_undisturbed_layer's_highest_heavy_atom_Å": 0.3, "bader_charge_of_the_bound_molecule_e": 0.01, "binding_energy_eV": {"r²SCAN+rVV10": -0.71, "rev-vdW-DF2": -0.64, "optB88-vdW": -0.92, "HSE06-D3(BJ)": -0.79, "ωB97M-V": -0.81, "spread": "0.28 eV (39%)"}, "vibrations": "estimated", "desorption": {"log10_prefactor_per_second_at_250_C": 18.2, "log10_rate_constant_per_second": {"r²SCAN+rVV10": [11.1, 12.5, "at once"], "rev-vdW-DF2": [12.0, "at once", "at once"], "optB88-vdW": [8.6, 10.5, 11.7], "HSE06-D3(BJ)": [10.2, 11.8, 12.8], "ωB97M-V": [9.9, 11.5, 12.6], "spread": [3.4, null, null]}}}, "fastest_reaction_by_r²SCAN+rVV10_at_250_C": {"equation": "O–H* + Ru(EtCp)₂ → O–Ru(EtCp)* + EtCpH", "sort": "exchange of its EtCp with the face's O–H", "lengths_at_its_top_Å": {"O–H, parting": 1.27, "H–C, forming": 1.35, "Ru–O, forming": 2.16}, "barrier_eV": {"r²SCAN+rVV10": 2.47, "rev-vdW-DF2": 2.41, "optB88-vdW": 2.24, "HSE06-D3(BJ)": 2.65, "ωB97M-V": 2.79, "spread": "0.55 eV (22%)"}, "top_eV": {"r²SCAN+rVV10": 1.76, "rev-vdW-DF2": 1.77, "optB88-vdW": 1.32, "HSE06-D3(BJ)": 1.86, "ωB97M-V": 1.98, "spread": "0.66 eV (37%)"}, "reaction_energy_with_the_by_product_in_the_gas_eV": {"r²SCAN+rVV10": 2.51, "rev-vdW-DF2": 2.48, "optB88-vdW": 2.12, "HSE06-D3(BJ)": 2.47, "ωB97M-V": 2.5, "spread": "0.39 eV (16%)"}, "desorption_barrier_of_the_by_product_eV": {"r²SCAN+rVV10": 1.51, "rev-vdW-DF2": 1.47, "optB88-vdW": 1.59, "HSE06-D3(BJ)": 1.3, "ωB97M-V": 1.38, "spread": "0.29 eV (19%)"}, "vibrations": "estimated", "log10_prefactor_per_second_at_250_C": 12.7}, "log10_rate_of_the_fastest_reaction_per_site_per_second": {"r²SCAN+rVV10": [-25.0, -19.4, -15.9], "rev-vdW-DF2": [-24.7, -19.2, -15.8], "optB88-vdW": [-20.4, -15.7, -12.6], "HSE06-D3(BJ)": [-24.6, -19.4, -16.4], "ωB97M-V": [-25.2, -20.4, -17.3], "spread": [4.8, 4.7, 4.7]}}}, "precursor_on_a_layer_with_one_molecule_missing": {"TiN(100)": "It wasn't calculated, since this layer isn't shown to stay at any of these temperatures, by any of the methods.", "SiOCH": "The cell holds one molecule, so this is the clean surface."}, "comparison": {"about": "These are calculated steps on ideal slabs, and no forecast of whether or where a film grows, even where the methods agree. A rule that we built on such steps called 22 of 50 published cases of selective deposition rightly (44%), where always saying “no selectivity” gets 25. What follows comes from the same states as the rates above. The precursor's uptake is how often an empty site gains it for at least a second. Where the bound molecule stays that long, every collision is assumed to count, less any that a calculated saddle before that state turns back. Otherwise it's the collisions times the chance of its likeliest reaction that leaves its central atom there. It has a range where a product can fall back or carry that atom off, or where the whole molecule, if it ignored its neighbours, would fill most sites but leaves within a second, as the further step that uses that state up takes a second or no time. Where r²SCAN+rVV10 has a by-product leave within that second, its calculated exit is the further step, and gives no range. By our own criterion the inhibitor stays where a lone molecule takes the layer's form within 100 s at 100 Pa, and then can't return to the gas within a second. A form that loses an H to a metal, or an acidic one to a bare metallic nitride's N or a metal's adsorbed O (whose hop to the metal is assumed), stays instead unless it's over 0.2 eV uphill in free energy, with that H adsorbed or gone as H₂ at 0.1 Pa, and always where we lack the H's energy. The layer is then taken to be complete, unless heat removes one of its molecules, or takes one over the top of a scission on a metal (other than a β hydrogen's), within a second, which may only thin it, and the precursor then has no rate. Nor has it where a form that wouldn't last crosses such a top, or loses one of two fragments other than H, sooner than it returns to the gas. Otherwise, where no form stays the surface is taken to be clean, though a few molecules may still break there, and where only another form does, whose layer wasn't calculated, the precursor has no rate. A layer is full by our own cut-off on what a further molecule gains, and a missing molecule's site is as it was before the inhibitor came. Further bonds, cross-links and reactions of a molecule's leftover ligands are left out, and only a few sorts of loss were searched. A form that has given off a by-product is assumed not to return, though on a hydroxylated oxide it might, by taking a neighbouring OH's proton.", "the_inhibitor's_fate": {"TiN(100)": {"r²SCAN+rVV10": ["reacts too slowly to stay", "reacts too slowly to stay", "reacts too slowly to stay"], "rev-vdW-DF2": ["reacts too slowly to stay", "doesn't stay", "doesn't stay"], "optB88-vdW": ["reacts too slowly to stay", "reacts too slowly to stay", "doesn't stay"]}, "SiOCH": {"note": "These leave out its decomposition, which has no calculated rate.", "r²SCAN+rVV10": ["stays", "stays", "stays"], "rev-vdW-DF2": ["stays", "stays", "stays"], "optB88-vdW": ["stays", "stays", "stays"], "HSE06-D3(BJ)": ["stays", "stays", "stays"], "ωB97M-V": ["stays", "stays", "stays"]}}, "log10_of_the_precursor's_uptake_on_TiN(100)_over_that_on_SiOCH": {"without the inhibitor": {"r²SCAN+rVV10": ["11.3 to 20.4", "11.6 to 15.8", "8.9 to 12.5"], "rev-vdW-DF2": ["9.6 to 16.4", "9.2 to 12.3", "7.1 to 9.7"], "optB88-vdW": ["8.2 to 14.8", "8.8 to 11.1", "6.6 to 8.6"], "spread": [5.6, 4.7, 3.9]}}, "at_250_C": {"the inhibitor": "By r²SCAN+rVV10, on TiN(100) the inhibitor reacts too slowly to stay, and on SiOCH it stays. On SiOCH one more molecule would still lower the free energy, by about 0.5 eV, so a real layer may be denser, and may block better. On SiOCH the layer that we call full hides only 31% of the face, not counting any groups of the face's own. On SiOCH each of its molecules keeps a reactive group on its Si, whose further reactions are left out. On SiOCH no rate is given for the layer's loss by heat or H₂.", "without the inhibitor": "By r²SCAN+rVV10, on TiN(100) the precursor is taken up by reacting (Ru(EtCp)₂ → C₁₄H₁₇Ru* + H*, by C–H scission, on the face's metal atoms), at about 10^-3 s⁻¹, or at about 10^1 s⁻¹ if the product of another path (Ru(EtCp)₂ → C₁₄H₁₇Ru* + H*, by C–H scission, with the H going to the face's N), which can fall back, is used up at once. On TiN(100) that holds only if the H that it loses doesn't return. On SiOCH the precursor is taken up by reacting (O–H* + Ru(EtCp)₂ → O–Ru(EtCp)* + EtCpH), at under 10^-10 s⁻¹. On SiOCH part of that reaction's way has no calculated top, so the rate may be too high. Its calculated uptake is at least tenfold faster on TiN(100) by all 3 methods."}}, "run_times": {"about": "Measured hours of all the calculations that this pair draws on, most of which other records share. A card is a GPU.", "programs": ["dft", "dft", "PET-MAD-S 1.6.0", "dft-python", "simple-dftd3 1.7"], "r²SCAN+rVV10": {"core_hours": 1587.45, "card_hours": 0.32}, "rev-vdW-DF2": {"core_hours": 90.3}, "optB88-vdW": {"core_hours": 88.92}, "HSE06-D3(BJ)": {"core_hours": 32.16, "card_hours": 0.03}, "ωB97M-V": {"core_hours": 94.86, "card_hours": 0.08}, "searches, and other runs": {"core_hours": 481.07, "card_hours": 0.14}}}